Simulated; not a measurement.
{"formula": "SrAuSi3", "space_group": "I4mm", "property": "the elastic constants, and the bulk, shear and Young's moduli, in a hybrid", "method": {"name": "small strains in a hybrid, starting from the crystal as relaxed in HSEsol", "program": "dft", "run_in": "HSEsol", "as_run": ["The DFT code strained the relaxed crystal in HSEsol. Its stresses are corrected for a coarse k-mesh by runs of r²SCAN. r²SCAN has next to no gap there, so a second coarse mesh checks that correction."], "in_general": "The crystal is strained slightly along each independent direction, in the hybrid that relaxed it and its own magnetic order. Each cell's atoms are relaxed on a coarse k-mesh, and r²SCAN's change of stress on a fine one corrects for that, except in a magnetic or correlated insulator, or where a strain nearly closes r²SCAN's gap. The moduli are Hill's means at 0 K. The DFT code relaxes the crystal and each strained cell's atoms, and gives the stresses. Our own scripts combine them and fit the constants.", "caveats": ["Those differ slightly, which adds to the error of any difference between the runs, and can by itself fail a check."]}, "structure": {"cell": {"a": 4.373, "c": 9.895}, "sites": [["Sr", "2a", 0, 0, 0], ["Au", "2a", 0, 0, 0.3643], ["Si", "2a", 0, 0, 0.6162], ["Si", "4b", 0, 0.5, 0.2408]], "relaxed_in": "HSEsol", "starting_structure": "a calculated one from the Materials Project"}, "values": {"bulk_modulus_in_GPa": 96, "shear_modulus_in_GPa": 49, "Young's_modulus_in_GPa": 126}, "notes_on_the_results": {"notes": ["The DFT code strained the relaxed crystal in HSEsol. Its stresses are corrected for a coarse k-mesh by runs of r²SCAN. r²SCAN has next to no gap there, so a second coarse mesh checks that correction.", "Elastic constants in GPa (atoms relaxed under strains of about 2%, x along a and y in the plane of a and b): C₁₁ = 148, C₁₂ = 72.0, C₁₃ = 66.1, C₃₃ = 156, C₄₄ = 63.9, C₆₆ = 42.0.", "A polycrystal, by Hill's mean: bulk modulus 95.6 GPa, shear modulus 49.3 GPa, Young's modulus 126 GPa, Poisson's ratio 0.28.", "With 243 k-points on the coarse mesh in place of 147, the bulk and shear moduli are 95.5 and 50.1 GPa, and single strains' stiffnesses move by up to 4%.", "Held at HSEsol's lattice and not its own, and with its atoms relaxed, r²SCAN gives a bulk modulus of 101 GPa and a shear modulus of 49.7 GPa."], "on_the_method": {"caveats": ["With 243 k-points on the coarse mesh in place of 147, the bulk and shear moduli are 95.5 and 50.1 GPa, and single strains' stiffnesses move by up to 4%."]}}, "run_times": {"this_calculation": ["r²SCAN relaxation in a fixed cell for the elastic constants, 5 runs (5 atoms, 16×16×16 k-mesh): from 41 s to 2.1 min (both of those: 4 steps) on 16 vCPUs, summing to 6.3 min.", "HSEsol relaxation in a fixed cell for the elastic constants, 4 runs (5 atoms, 147 k-points): from 80 s to 5.2 min (both of those: 4 steps) on 16 vCPUs, summing to 12 min.", "r²SCAN single point for the elastic constants, 8 runs (5 atoms): from 6 s (147 k-points) to 9 s (243 k-points) on 4 vCPUs (AMD EPYC), summing to 58 s.", "r²SCAN single point for the elastic constants, 4 runs (5 atoms, 16×16×16 k-mesh): 12 to 28 s each on 16 vCPUs, summing to 87 s.", "HSEsol single point for the elastic constants, 4 runs (5 atoms, 243 k-points): 41 s to 2.0 min each on 16 vCPUs, summing to 5.7 min.", "Together these used 6.9 vCPU-hours."]}}